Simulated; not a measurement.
{"formula": "CaYGa3", "space_group": "Cmcm", "property": "Bader charges", "method": {"name": "r²SCAN, with Bader's analysis of the density", "program": "our DFT code", "known_error": "In our tests on over 100 crystals, our DFT code's and VASP's mean charges of an element differed by 0.01 e in the median, and by about 0.3 e at most, in perchlorates, where our DFT code's match a calculation with all the electrons."}, "notes": ["Sites are numbered by element in the order of the structure's list, and are given only where an element's atoms differ by 0.05 e or more.", "A Bader charge is not an oxidation state: in a salt it's usually smaller, and in an alloy it also counts how the atoms share the space.", "Our own script averages the atoms' charges, and gives any maximum of the density on a bond between two like atoms of a non-metal or metalloid to those atoms.", "Electrons between the atoms, as in an electride, count as an atom's unless the density has a maximum there."], "values": {"mean_charges_e": {"Ca": 1.34, "Y": 1.66, "Ga": -1.0}, "charges_of_unlike_sites_e": {"Ga1": -1.27, "Ga2": -0.85, "Ga3": -0.89}, "mean_basin_volumes_Å3": {"Ca": 15.7, "Y": 17.4, "Ga": 27.1}}, "structure": {"cell": {"a": 4.205, "b": 25.966, "c": 4.185}, "sites": [["Ca", "4c", 0, 0.2034, 0.25], ["Y", "4c", 0, 0.9302, 0.25], ["Ga", "4c", 0, 0.3316, 0.25], ["Ga", "4c", 0, 0.5235, 0.25], ["Ga", "4c", 0, 0.6166, 0.25]], "relaxed_in": "r²SCAN", "starting_structure": "a calculated one from the Alexandria database"}, "ground_state": {"method": "r²SCAN", "program": "our DFT code", "energy_above_hull_meV_per_atom": 2, "magnetic_order": "none"}, "run_times": {"this_property": ["Our DFT code, r²SCAN single point with Bader charges (10 atoms, 384 k-points): 32 s on 4 vCPUs (AMD EPYC)."]}}